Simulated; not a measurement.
{"material": "amorphous Sb₃₃Ag₁₁S₃₉Te₁₇", "nominal_atomic_percent": {"Ag": 11.0, "S": 39.0, "Sb": 33.0, "Te": 17.0}, "how_its_cells_were_made": "The learned potential PET-MAD-S 1.6 cooled 6 melts of about 100 atoms (starting temperature 1300 to 1600 K) at 14 to 17 K/ps, under 1 GPa and with its pressure corrected to DFT's, to 45% of their starting temperature, and then to 300 K in a few ps. VASP, in r²SCAN+rVV10 without spin, then relaxed each glass's atoms and volume at 0 K. The melts were cooled under a load, which was chosen to bring six trial glasses near their measured densities. So fast a quench leaves more disorder than a real glass has, and the composition may really crystallise or unmix.", "cell": "Number 1 of 6. One cell's values scatter about the glass's.", "atoms_in_the_cell": {"Ag": 11, "S": 39, "Sb": 33, "Te": 17}, "structure": {"method": "A learned potential's quench, last relaxed in r²SCAN+rVV10 by our DFT code.", "cubic_cell_side_angstrom": 14.1, "positions_angstrom": {"Ag": [[4.84, 10.52, 3.77], [12.7, 4.37, 13.49], [7.82, 2.79, 13.75], [1.47, 6.08, 1.98], [10.22, 7.73, 0.14], [9.2, 13.45, 0.06], [1.96, 8.4, 10.16], [2.43, 5.62, 13.17], [5.57, 13.86, 6.58], [11.72, 10.05, 0.94], [6.69, 0.84, 10.55]], "S": [[7.24, 7.81, 6.2], [10.86, 7.26, 7.41], [12.71, 5.17, 5.29], [13.23, 9.91, 13.06], [0.95, 3.68, 2.93], [4.33, 9.17, 1.55], [0.75, 0.37, 11.17], [2.14, 8.18, 13.32], [0.86, 0.57, 1.39], [7.78, 6.86, 9.09], [1.93, 10.77, 10.93], [5.83, 12.28, 1.44], [5.55, 1.48, 0.41], [7.68, 8.16, 0.7], [12.2, 1.28, 3.45], [13.51, 6.37, 0.55], [8.56, 1.29, 1.64], [2.25, 11.49, 4.11], [11.69, 0.3, 0.07], [4.18, 1.66, 10.94], [1.66, 9.82, 7.63], [13.33, 1.51, 8.12], [12.08, 3.14, 11.46], [6.05, 4.58, 6.8], [2.38, 11.77, 0.33], [11.54, 13.74, 10.6], [1.88, 6.02, 10.48], [6.78, 1.58, 5.38], [1.42, 3.35, 12.99], [10.97, 7.63, 11.74], [4.86, 3.95, 3.1], [13.09, 11.87, 2.26], [12.99, 5.17, 9.04], [9.73, 14.05, 7.38], [3.63, 0.77, 3.57], [8.01, 9.61, 11.5], [13.07, 9.4, 9.5], [6.39, 13.03, 8.8], [7.54, 13.25, 12.34]], "Sb": [[1.36, 13.74, 4.7], [7.43, 2.67, 7.55], [13.27, 6.74, 7.2], [14.03, 10.53, 4.21], [8.02, 7.1, 11.52], [8.78, 12.75, 9.31], [9.79, 1.86, 3.71], [6.78, 5.87, 1.02], [11.0, 1.49, 8.84], [0.35, 11.4, 9.06], [6.24, 9.59, 13.25], [0.23, 2.63, 10.23], [0.21, 3.34, 5.33], [13.04, 2.11, 1.3], [0.07, 12.63, 0.13], [3.09, 2.57, 2.0], [10.61, 1.24, 12.2], [6.3, 0.33, 2.53], [3.76, 11.04, 7.42], [9.77, 12.19, 3.81], [2.45, 1.16, 12.73], [11.38, 9.96, 11.26], [4.64, 3.0, 5.47], [3.97, 5.38, 9.43], [13.93, 7.55, 12.54], [10.52, 5.44, 8.99], [4.86, 3.91, 11.79], [10.46, 4.7, 2.83], [5.36, 13.32, 13.36], [7.19, 9.13, 8.3], [7.89, 8.96, 4.15], [1.89, 9.55, 1.25], [4.24, 6.71, 2.25]], "Te": [[5.16, 7.33, 11.97], [2.19, 5.04, 6.44], [7.54, 3.53, 11.07], [9.22, 11.07, 1.36], [13.09, 12.43, 6.04], [2.82, 13.71, 7.16], [7.13, 11.68, 4.99], [1.47, 7.52, 4.44], [2.91, 2.97, 8.35], [9.86, 4.69, 0.14], [7.91, 5.65, 3.61], [9.94, 3.73, 6.7], [10.7, 9.37, 4.73], [4.11, 11.68, 10.19], [9.7, 10.33, 8.12], [4.21, 7.77, 4.91], [11.7, 7.83, 2.63]]}}, "density": {"method": "The volume that VASP's r²SCAN+rVV10 gave after the learned potential's quench.", "known_error": "It was about 4% under the measured density in 32 chalcogenide glasses and films.", "g_per_cm3": 5.11}, "thermal_conductivity": {"method": "Calculated by the harmonic theory of Allen and Feldman, in r²SCAN+rVV10 without spin, by our plane-wave PAW DFT code. That relaxed the cell's atoms again at its volume, to 0.003 eV/Å, and found its force constants by perturbation theory, at 420 eV and Γ. They were interpolated to 4×4×4 wavevectors. The long-ranged forces of the Born charges are left out in this cell, and the levels there are smeared by 0.05 eV. A mode's diffusivity sums its couplings to the others by the heat flux, and we gave that sum's delta function a Gaussian's standard deviation of 0.39 meV, which is four spacings of the lower half of the modes. The modes have Bose–Einstein statistics, and the structure is frozen at every temperature. Anharmonicity, the long free paths of sound waves, any electrons' heat and a film's interfaces are left out.", "known_error": "It usually reads low, and it failed its check on changes. For about 35 chalcogenide glasses and films at room temperature, it gave a median of about 0.75 of the measured value, and 0.6 to 1.15 for eight in ten. Most bulk selenides read about 0.7, as did Ge₂Sb₂Te₅, the best-measured film, while one laboratory's films and two Te-rich glasses mostly read high. It followed the changes among bulk Ge–Ga–Se glasses, but among like tellurides it did worse than assuming none. Other temperatures are unchecked, and many such glasses soften or crystallise below 600 K.", "at_300_k_w_per_m_k": 0.162, "along_x_y_and_z_at_300_k_w_per_m_k": [0.187, 0.154, 0.145], "by_temperature_w_per_m_k": {"100 K": 0.142, "150 K": 0.153, "200 K": 0.158, "250 K": 0.16, "300 K": 0.162, "400 K": 0.164, "500 K": 0.164, "600 K": 0.165}, "notes_on_the_results": {"cautions": ["Its response to a field was very uneven, or off by over 10% by the program's estimate, so it was run again without the field."]}}, "run_times": ["r²SCAN+rVV10 relaxation, perturbation theory with a field and Allen–Feldman sums in our DFT code (100 atoms): 2,760 s on 16 vCPUs (AMD EPYC).", "r²SCAN+rVV10 relaxation, perturbation theory and Allen–Feldman sums in our DFT code (100 atoms): 2,765 s on 16 vCPUs (AMD EPYC)."]}